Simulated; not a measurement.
{"formula": "CaPdAlSi2", "space_group": "I-4m2", "property": "plasma frequency and Fermi velocity", "method": {"name": "r²SCAN", "program": "The DFT code and BoltzTraP2 26.3.1", "known_error": "In our tests on 28 metals, its plasma frequencies missed the measured ones by 13% in the median and were mostly too high, most of all in the magnets Fe and FeSn, at 1.7 and 2.6 times the measured."}, "notes": ["BoltzTraP2 interpolated the bands from 210 irreducible k-points. The sums over the Fermi surface are at 300 K, without spin–orbit coupling. The plasma frequency is Drude's, unscreened. All electrons are taken to have one mean free path λ, which isn't calculated. Correlations that make electrons heavier are left out."], "values": {"plasma_frequency_eV": 4.59, "rms_fermi_velocity_1e5_m_per_s": 8.17, "resistivity_times_mean_free_path_1e-16_ohm_m2": 19.7, "lowest_plasma_frequency_eV": 4.01, "highest_plasma_frequency_eV": 4.86, "resistivity_times_mean_free_path_along_best_axis_1e-16_ohm_m2": 18.3, "resistivity_times_mean_free_path_along_worst_axis_1e-16_ohm_m2": 23.1}, "structure": {"cell": {"a": 4.085, "c": 10.517}, "sites": [["Ca", "2a", 0, 0, 0], ["Pd", "2c", 0, 0.5, 0.25], ["Al", "2d", 0, 0.5, 0.75], ["Si", "4e", 0, 0, 0.3882]], "relaxed_in": "r²SCAN", "starting_structure": "a calculated one from the Alexandria database"}, "ground_state": {"method": "r²SCAN", "program": "dft", "energy_above_hull_meV_per_atom": 0, "magnetic_order": "none"}, "notes_on_the_results": {"notes": ["The plasma frequency is 4.86 eV in the ab plane and 4.01 along c, with a root mean square of 4.59. On their own k-mesh, these sums have 0.21 states per eV and atom at the Fermi level.", "The resistivity times λ is 18.3 × 10⁻¹⁶ Ω m² in the ab plane and 23.1 along c, with a harmonic mean of 19.7."]}, "run_times": {"this_property": ["r²SCAN single point with band energies, 3 runs (5 atoms, 512 k-points): from 11 s (bands at 89 k-points) to 47 s (bands at 320 k-points) on 4 vCPUs (AMD EPYC), summing to 87 s.", "BoltzTraP2, band interpolation and Boltzmann transport, 2 runs (5 atoms, 3 bands): 11 s (210 irreducible k-points) and 12 s (89 irreducible k-points) on 4 vCPUs (AMD EPYC).", "Together these used 7.3 vCPU-minutes."]}}